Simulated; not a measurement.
{"formula": "CdPu2O8", "space_group": "C2/m", "property": "refractive index and optical absorption", "method": {"name": "r²SCAN by independent particles, moved to HSE06's gap, without excitons, local fields, phonons or spin–orbit coupling", "program": "dft", "known_error": "We have no test on magnets, and in our tests on 54 other crystals with direct gaps over 1.2 eV, it missed the refractive index measured below the gap by 3% on average."}, "notes": ["Spin–orbit coupling, which is left out, splits a partly filled f shell, and may change the gap and this spectrum markedly.", "The onsets share the error of HSE06's gap. We have no test on such magnets, and in our tests on four magnetic dioxides of actinides HSE06 missed the measured gap by 0.3 eV on average.", "The remaining notes are on the crystal's structure and ground state.", "A partly filled 5f shell has several states in r²SCAN, and a calculation can end in one that is up to 0.1 eV per atom above the lowest, with another gap and another ranking of the magnetic orders.", "r²SCAN puts the filled 5f levels of plutonium too high and the empty ones too low, so the real gap may be much wider than r²SCAN's, as it was by 1.5 to 2 eV in our tests of three dioxides.", "With spin–orbit coupling a gap in r²SCAN is usually too narrow, so it needn't be nearer the real one than the gap without.", "r²SCAN can choose the wrong magnetic order, or give one to a crystal that really has none."], "caution": "Some of these results are doubtful; see the notes after them.", "values": {"refractive_index_at_long_wavelengths": 2.33, "electronic_permittivity": 5.41, "refractive_index_at_589_nm": 2.54, "refractive_index_at_589_nm_by_polarisation": {"at 45° from a": 2.24, "at 30° from c": 2.32, "along b": 3.0}, "birefringence_at_long_wavelengths": 0.531, "birefringence_at_589_nm": 0.755, "abbe_number": null, "onset_of_direct_absorption_at_1_per_μm_eV": 2.59, "onset_above_band_gap_eV": 0.08, "onset_of_direct_absorption_at_10_per_μm_eV": 2.94, "direct_absorption_at_589_nm_per_μm": 0, "efficiency_of_an_ideal_solar_cell_0.5_μm_thick_by_direct_absorption_percent": 10.7}, "structure": {"cell": {"a": 9.536, "b": 6.83, "c": 5.212, "beta": 104.87}, "sites": [["Cd", "2a", 0, 0, 0], ["Pu", "4i", 0.2768, 0, 0.5313], ["O", "4i", 0.1738, 0, 0.7728], ["O", "4i", 0.3786, 0, 0.2935], ["O", "8j", 0.1367, 0.2134, 0.3108]], "relaxed_in": "r²SCAN", "starting_structure": "a calculated one from the Alexandria database"}, "ground_state": {"method": "r²SCAN", "program": "dft", "energy_above_hull_meV_per_atom": 153, "magnetic_order": "antiferromagnetic"}, "notes_on_the_results": {"notes": ["Every transition is moved up by 1.48 eV, which makes the least direct gap 2.52 eV, as in HSE06. That is also its band gap, to within 0.02 eV.", "The transition across r²SCAN's least direct gap is forbidden or nearly so: its Kane energy 2|p|²/m is under 0.01 eV. The first transition at that point whose mean Kane energy is 1 eV or more lies 0.82 eV higher.", "Some polarisation reaches 1 per μm at 2.56 eV, and at 3.01 eV all of them do, a spread of 0.45 eV. The first polarisation lies along b and the last at 31° from c, 90° apart.", "Up to 10 eV, the mean ε₂, smoothed by 0.1 eV, has peaks of 7.7 at 3.6 eV, 4.2 at 5.1 eV and 4.7 at 7.4 eV.", "The mean index rises by 0.3134 from 656 to 486 nm, for an Abbe number of 4.9, which doesn't count, since the crystal absorbs at or near those wavelengths.", "Sunlight (AM1.5G) offers 6.1 mA/cm² above the band gap of 2.51 eV, of which a film 500 nm thick on a mirror, with no reflection at its front, absorbs 5.3. With only the radiative loss of a perfect absorber with that gap, a film's efficiency would be 10.7%. That is as uncertain as the absorption near the edge.", "The shift exceeds the gap that it corrects, so the strength of the absorption near the edge is uncertain. Where that absorption is strong, the index is uncertain too, even at long wavelengths. In a magnet one shift for all transitions is crude, and those within an ion's own shell, which colour many such crystals, are missing. With Pu, spin–orbit coupling could lower the edge by anything from almost nothing to about 1.2 eV, and no value from this spectrum is corrected for that. If p, d or f levels of Pu form a band edge, spin–orbit coupling mixes them, which can brighten a weak or forbidden transition, though not one that parity forbids, and can shrink the spread between polarisations. r²SCAN misplaces the f levels of Pu, so the transitions from or to them are unreliable.", "The remaining notes are on the crystal's structure and ground state.", "The ground state's moments on plutonium are the spins alone, without the orbital moments that spin–orbit coupling brings. The real moments on plutonium, and their order, may be quite different, or they may vanish."]}, "run_times": {"this_property": ["HSE06 single point with band energies, 2 runs (22 atoms, 24 k-points, bands at 4 k-points, spin-polarised): 5.6 to 8.2 min each on 16 vCPUs (Intel Xeon).", "PBEsol+U single point, 2 runs (22 atoms, 12 k-points, spin-polarised): 23 to 29 s each on 4 vCPUs (Intel Xeon).", "PBEsol+U search for the lowest filling of the orbitals (22 atoms, 12 k-points, spin-polarised, light settings): 2.2 min on 4 vCPUs (Intel Xeon).", "r²SCAN single point with independent-particle optics, 2 runs (22 atoms, 120 k-points, spin-polarised): 2.3 min (1 k-point for the optics, 77 empty bands) and 31 min (117 empty bands, k·p interpolation between the k-points) on 16 vCPUs (Intel Xeon).", "Together these used 13 vCPU-hours."]}}